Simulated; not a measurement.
{"formula": "MnFeGe", "space_group": "Pnma", "property": "electric field gradients and quadrupole couplings", "method": {"name": "r²SCAN", "program": "dft", "known_error": "In our tests on 74 crystals, none a known magnet or with a U, 83 quadrupole couplings lay typically 10% from the measured ones, but small ones can be far off, and in four salts with nearly degenerate d orbitals Fe's Mössbauer splittings were mostly 1.6 to 3 times too large."}, "notes": ["The gradients are for atoms at rest. Vzz is the tensor's principal value of largest size. A coupling is the size of eQVzz/h, for the isotope's tabulated quadrupole moment Q (Stone, IAEA, INDC(NDS)-0833, 2021).", "The gradients are those of the magnetic state, whose order, uneven filling of the orbitals or slight distortion can give a site a gradient or an asymmetry that the structure's symmetry forbids. Where it makes a site's atoms differ, the largest is given. An NQR line leaves out the hyperfine field of that order, which would split it.", "The remaining notes are on the crystal's structure and ground state.", "r²SCAN can give a metal moments that are too large, or that the real one lacks, and can choose the wrong order.", "r²SCAN's large moments on Mn made several metals' volumes over 5% too large in our tests."], "caution": "Some of these results are doubtful; see the notes after them.", "structure": {"cell": {"a": 6.561, "b": 3.181, "c": 7.658}, "sites": [["Mn", "4c", 0.057, 0.25, 0.1693], ["Fe", "4c", 0.1222, 0.25, 0.5738], ["Ge", "4c", 0.2449, 0.25, 0.8721]], "relaxed_in": "r²SCAN", "starting_structure": "a guess, made by putting other elements into another crystal's structure, and relaxing or resizing it with learned potentials"}, "values": {"sites": {"Mn": {"Vzz_1e21_V_per_m2": 2.93, "asymmetry": 0.87, "Vzz_axis": "at 49° to its shortest bond (to Ge)", "isotope": "55Mn", "quadrupole_coupling_size_MHz": 23.4, "highest_NQR_line_MHz": 6.32}, "Fe": {"Vzz_1e21_V_per_m2": -2.38, "asymmetry": 0.17}, "Ge": {"Vzz_1e21_V_per_m2": -6.19, "asymmetry": 0.81, "isotope": "73Ge", "quadrupole_coupling_size_MHz": 29.3, "highest_NQR_line_MHz": 4.62}}}, "ground_state": {"method": "r²SCAN", "program": "dft", "energy_above_hull_meV_per_atom": 0, "magnetic_order": "ferromagnetic"}, "notes_on_the_results": {"notes": ["By Löwdin's projections, Mn's d orbitals hold 5.75 electrons, and dxy + dx²−y² − (dxz + dyz)/2 − dz² is +0.08, with z along the axis of Vzz. These counts move charge from anions to cations, so they compare only between sites with like neighbours, and to about 0.03 electron. A positive imbalance makes Vzz more positive, but uneven p orbitals, which aren't counted, often outweigh it.", "At Fe and Ge, a coarser mesh of k-points may change the gradient by up to a quarter, or by 0.04 × 10²¹ V/m² where it is small.", "Where the asymmetry is near 1, Vzz's sign and axis say little."]}, "run_times": {"this_property": ["r²SCAN single point with electric field gradients, 2 runs (12 atoms, spin-polarised): 27 s (600 k-points) and 73 s (1,176 k-points) on 16 vCPUs (AMD EPYC).", "r²SCAN single point (12 atoms, 600 k-points, spin-polarised): 46 s on 16 vCPUs (AMD EPYC).", "Together these used 39 vCPU-minutes."]}}